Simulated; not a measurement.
{"material": "amorphous Hf₀.₇Si₀.₃O₂ on GaN", "family": "amorphous insulators on GaN and silicon carbide", "design": {"channel": "GaN", "host": "Hf", "guest": "Si", "share": 0.3, "nitrogen": 0}, "what": "one periodic stack of amorphous Hf₀.₇Si₀.₃O₂ and GaN(0001), with two interfaces", "formula": "Ga120Hf26H18N120O83Si11", "method": "Quenched from the melt with the learned potential PET-MAD, and partly relaxed in r²SCAN with the channel's inner planes held. The barriers use this stack's line-up, HSE06 edges for the channel, and dielectric-dependent PBE0 edges for the vibrating glass. The channel is two mirrored halves, whose backs are capped with hydrogen and face each other across a gap.", "check_against_measurements": {"summary": "Barriers for holes were compared with 18 photoemission values from three groups, mostly of simple oxides on GaN. A change of insulator within one group's values was 0.63 eV off, against 1.03 eV for predicting no change, but among the metal oxides alone it was hardly better than predicting no change. Barriers for electrons failed the same check (1.6 eV off, no better than no change), and oxynitrides, the interface's own dipole and the other properties are unchecked.", "properties": {"barrier for holes": {"bar": "missed, with an error in a change of 0.63 eV, where 0.5 was allowed and predicting no change gives 1.03", "least_change_taken_as_resolved": "0.65 eV"}}, "failed": {"barrier for electrons": "an error in a change of 1.63 eV, against a bar of 0.50 and 1.60 for predicting no change"}}, "caveats": ["The hybrid's gaps of these glasses can miss those of real films by about 2 eV either way. Silica's is 9.9 eV against a measured 8.9 (Afanas'ev and Stesmans, 2000), and MgO's barriers on GaN are 2.3 eV for holes and 0.1 for electrons, against a measured 1.2 and 2.8 (Supardan and colleagues, 2019)."], "caution": "Some of these results are doubtful; see the notes after them.", "against_photoemission": "This very pair wasn't compared. In the check's HfO₂ on GaN, the barrier for holes is 0.31 eV above the median of 2 series of measurements (whose values span 1.3 eV). This design may miss by another amount.", "quench_ps": 13.8, "barriers_ev": {"electrons": 2.302, "holes": 1.445}, "r2scan_gap_at_one_k_point_ev": 2.382, "largest_force_left_ev_angstrom": 0.788, "structure_from_learned_potential": {"lattice_angstrom": [[9.567, 5.524, 0.0], [-9.567, 5.524, 0.0], [0.0, 0.0, 46.428]], "sites_fractional": [["Ga", 0.9951, 0.4993, 0.6034], ["Ga", 0.164, 0.8351, 0.6081], ["Ga", 0.9962, 0.9987, 0.6056], ["Ga", 0.1601, 0.3317, 0.6033], ["Ga", 0.3296, 0.6657, 0.6081], ["Ga", 0.3252, 0.1639, 0.6031], ["Ga", 0.4959, 0.4981, 0.6025], ["Ga", 0.6637, 0.8271, 0.6037], ["Ga", 0.4964, 0.997, 0.6022], ["Ga", 0.6609, 0.3333, 0.6049], ["Ga", 0.8356, 0.6678, 0.6049], ["Ga", 0.8336, 0.1675, 0.6001], ["N", 0.1656, 0.6686, 0.5926], ["N", 0.3292, 0.9968, 0.5907], ["N", 0.1577, 0.1664, 0.5897], ["N", 0.3277, 0.5003, 0.5914], ["N", 0.4952, 0.8267, 0.5907], ["N", 0.4926, 0.3305, 0.59], ["N", 0.6665, 0.6631, 0.5902], ["N", 0.8284, 0.9963, 0.5899], ["N", 0.6637, 0.1671, 0.5904], ["N", 0.8282, 0.499, 0.5906], ["N", 0.0014, 0.8334, 0.5911], ["N", 0.9987, 0.3349, 0.5886], ["Ga", 0.1675, 0.668, 0.5497], ["Ga", 0.3317, 0.9987, 0.5486], ["Ga", 0.1648, 0.1664, 0.5482], ["Ga", 0.3322, 0.5007, 0.5488], ["Ga", 0.499, 0.8313, 0.5486], ["Ga", 0.499, 0.3327, 0.5482], ["Ga", 0.6675, 0.6665, 0.5483], ["Ga", 0.8332, 0.9987, 0.5481], ["Ga", 0.6659, 0.1671, 0.5481], ["Ga", 0.8325, 0.5001, 0.5486], ["Ga", 0.001, 0.8334, 0.5491], ["Ga", 0.0007, 0.3342, 0.5473], ["N", 0.0, 0.5, 0.5346], ["N", 0.1667, 0.8333, 0.5346], ["N", 0.0, 0.0, 0.5346], ["N", 0.1667, 0.3333, 0.5346], ["N", 0.3333, 0.6667, 0.5346], ["N", 0.3333, 0.1667, 0.5346], ["N", 0.5, 0.5, 0.5346], ["N", 0.6667, 0.8333, 0.5346], ["N", 0.5, 0.0, 0.5346], ["N", 0.6667, 0.3333, 0.5346], ["N", 0.8333, 0.6667, 0.5346], ["N", 0.8333, 0.1667, 0.5346], ["Ga", 0.0, 0.5, 0.4924], ["Ga", 0.1667, 0.8333, 0.4924], ["Ga", 0.0, 0.0, 0.4924], ["Ga", 0.1667, 0.3333, 0.4924], ["Ga", 0.3333, 0.6667, 0.4924], ["Ga", 0.3333, 0.1667, 0.4924], ["Ga", 0.5, 0.5, 0.4924], ["Ga", 0.6667, 0.8333, 0.4924], ["Ga", 0.5, 0.0, 0.4924], ["Ga", 0.6667, 0.3333, 0.4924], ["Ga", 0.8333, 0.6667, 0.4924], ["Ga", 0.8333, 0.1667, 0.4924], ["N", 0.1667, 0.6667, 0.4787], ["N", 0.3333, 1.0, 0.4787], ["N", 0.1667, 0.1667, 0.4787], ["N", 0.3333, 0.5, 0.4787], ["N", 0.5, 0.8333, 0.4787], ["N", 0.5, 0.3333, 0.4787], ["N", 0.6667, 0.6667, 0.4787], ["N", 0.8333, 1.0, 0.4787], ["N", 0.6667, 0.1667, 0.4787], ["N", 0.8333, 0.5, 0.4787], ["N", 0.0, 0.8333, 0.4787], ["N", 1.0, 0.3333, 0.4787], ["Ga", 0.1667, 0.6667, 0.4365], ["Ga", 0.3333, 1.0, 0.4365], ["Ga", 0.1667, 0.1667, 0.4365], ["Ga", 0.3333, 0.5, 0.4365], ["Ga", 0.5, 0.8333, 0.4365], ["Ga", 0.5, 0.3333, 0.4365], ["Ga", 0.6667, 0.6667, 0.4365], ["Ga", 0.8333, 1.0, 0.4365], ["Ga", 0.6667, 0.1667, 0.4365], ["Ga", 0.8333, 0.5, 0.4365], ["Ga", 0.0, 0.8333, 0.4365], ["Ga", 1.0, 0.3333, 0.4365], ["N", 0.0, 0.5, 0.4227], ["N", 0.1667, 0.8333, 0.4227], ["N", 0.0, 0.0, 0.4227], ["N", 0.1667, 0.3333, 0.4227], ["N", 0.3333, 0.6667, 0.4227], ["N", 0.3333, 0.1667, 0.4227], ["N", 0.5, 0.5, 0.4227], ["N", 0.6667, 0.8333, 0.4227], ["N", 0.5, 0.0, 0.4227], ["N", 0.6667, 0.3333, 0.4227], ["N", 0.8333, 0.6667, 0.4227], ["N", 0.8333, 0.1667, 0.4227], ["Ga", 0.0, 0.5, 0.3806], ["Ga", 0.1667, 0.8333, 0.3806], ["Ga", 0.0, 0.0, 0.3806], ["Ga", 0.1667, 0.3333, 0.3806], ["Ga", 0.3333, 0.6667, 0.3806], ["Ga", 0.3333, 0.1667, 0.3806], ["Ga", 0.5, 0.5, 0.3806], ["Ga", 0.6667, 0.8333, 0.3806], ["Ga", 0.5, 0.0, 0.3806], ["Ga", 0.6667, 0.3333, 0.3806], ["Ga", 0.8333, 0.6667, 0.3806], ["Ga", 0.8333, 0.1667, 0.3806], ["N", 0.1667, 0.6667, 0.3668], ["N", 0.3333, 1.0, 0.3668], ["N", 0.1667, 0.1667, 0.3668], ["N", 0.3333, 0.5, 0.3668], ["N", 0.5, 0.8333, 0.3668], ["N", 0.5, 0.3333, 0.3668], ["N", 0.6667, 0.6667, 0.3668], ["N", 0.8333, 1.0, 0.3668], ["N", 0.6667, 0.1667, 0.3668], ["N", 0.8333, 0.5, 0.3668], ["N", 0.0, 0.8333, 0.3668], ["N", 1.0, 0.3333, 0.3668], ["H", 0.3333, 1.0, 0.3448], ["H", 0.1667, 0.1667, 0.3448], ["H", 0.3333, 0.5, 0.3448], ["H", 0.5, 0.8333, 0.3448], ["H", 0.6667, 0.6667, 0.3448], ["H", 0.6667, 0.1667, 0.3448], ["H", 0.8333, 0.5, 0.3448], ["H", 0.0, 0.8333, 0.3448], ["H", 1.0, 0.3333, 0.3448], ["Ga", 0.9997, 0.5017, 0.9989], ["Ga", 0.17, 0.8334, 0.0016], ["Ga", 0.9982, 0.9997, 0.0021], ["Ga", 0.1631, 0.3295, 0.999], ["Ga", 0.3335, 0.6639, 0.9965], ["Ga", 0.3275, 0.158, 0.0021], ["Ga", 0.4962, 0.4872, 0.0009], ["Ga", 0.6763, 0.8247, 0.0003], ["Ga", 0.5027, 0.9971, 0.0009], ["Ga", 0.6639, 0.3294, 0.0018], ["Ga", 0.8279, 0.678, 0.9992], ["Ga", 0.8336, 0.1678, 0.0007], ["N", 0.1685, 0.6632, 0.0132], ["N", 0.3377, 0.9982, 0.0153], ["N", 0.1685, 0.1695, 0.0154], ["N", 0.3331, 0.4976, 0.0118], ["N", 0.5037, 0.8269, 0.0116], ["N", 0.4972, 0.3256, 0.0148], ["N", 0.6548, 0.6514, 0.0159], ["N", 0.8298, 0.0003, 0.0145], ["N", 0.6676, 0.1664, 0.015], ["N", 0.8313, 0.5048, 0.0109], ["N", 0.0013, 0.8325, 0.0141], ["N", 0.9995, 0.335, 0.0134], ["Ga", 0.1675, 0.6658, 0.0555], ["Ga", 0.3343, 0.0002, 0.0567], ["Ga", 0.1673, 0.1679, 0.0566], ["Ga", 0.3334, 0.5001, 0.055], ["Ga", 0.5002, 0.8315, 0.0549], ["Ga", 0.4996, 0.3327, 0.0566], ["Ga", 0.6651, 0.6646, 0.0569], ["Ga", 0.8326, 0.0004, 0.0562], ["Ga", 0.6668, 0.1663, 0.0565], ["Ga", 0.8335, 0.5014, 0.0551], ["Ga", 0.0003, 0.8332, 0.0561], ["Ga", 0.0003, 0.3336, 0.0556], ["N", 0.0, 0.5, 0.0697], ["N", 0.1667, 0.8333, 0.0697], ["N", 0.0, 0.0, 0.0697], ["N", 0.1667, 0.3333, 0.0697], ["N", 0.3333, 0.6667, 0.0697], ["N", 0.3333, 0.1667, 0.0697], ["N", 0.5, 0.5, 0.0697], ["N", 0.6667, 0.8333, 0.0697], ["N", 0.5, 0.0, 0.0697], ["N", 0.6667, 0.3333, 0.0697], ["N", 0.8333, 0.6667, 0.0697], ["N", 0.8333, 0.1667, 0.0697], ["Ga", 0.0, 0.5, 0.1119], ["Ga", 0.1667, 0.8333, 0.1119], ["Ga", 0.0, 0.0, 0.1119], ["Ga", 0.1667, 0.3333, 0.1119], ["Ga", 0.3333, 0.6667, 0.1119], ["Ga", 0.3333, 0.1667, 0.1119], ["Ga", 0.5, 0.5, 0.1119], ["Ga", 0.6667, 0.8333, 0.1119], ["Ga", 0.5, 0.0, 0.1119], ["Ga", 0.6667, 0.3333, 0.1119], ["Ga", 0.8333, 0.6667, 0.1119], ["Ga", 0.8333, 0.1667, 0.1119], ["N", 0.1667, 0.6667, 0.1257], ["N", 0.3333, 1.0, 0.1257], ["N", 0.1667, 0.1667, 0.1257], ["N", 0.3333, 0.5, 0.1257], ["N", 0.5, 0.8333, 0.1257], ["N", 0.5, 0.3333, 0.1257], ["N", 0.6667, 0.6667, 0.1257], ["N", 0.8333, 1.0, 0.1257], ["N", 0.6667, 0.1667, 0.1257], ["N", 0.8333, 0.5, 0.1257], ["N", 0.0, 0.8333, 0.1257], ["N", 1.0, 0.3333, 0.1257], ["Ga", 0.1667, 0.6667, 0.1678], ["Ga", 0.3333, 1.0, 0.1678], ["Ga", 0.1667, 0.1667, 0.1678], ["Ga", 0.3333, 0.5, 0.1678], ["Ga", 0.5, 0.8333, 0.1678], ["Ga", 0.5, 0.3333, 0.1678], ["Ga", 0.6667, 0.6667, 0.1678], ["Ga", 0.8333, 1.0, 0.1678], ["Ga", 0.6667, 0.1667, 0.1678], ["Ga", 0.8333, 0.5, 0.1678], ["Ga", 0.0, 0.8333, 0.1678], ["Ga", 1.0, 0.3333, 0.1678], ["N", 0.0, 0.5, 0.1816], ["N", 0.1667, 0.8333, 0.1816], ["N", 0.0, 0.0, 0.1816], ["N", 0.1667, 0.3333, 0.1816], ["N", 0.3333, 0.6667, 0.1816], ["N", 0.3333, 0.1667, 0.1816], ["N", 0.5, 0.5, 0.1816], ["N", 0.6667, 0.8333, 0.1816], ["N", 0.5, 0.0, 0.1816], ["N", 0.6667, 0.3333, 0.1816], ["N", 0.8333, 0.6667, 0.1816], ["N", 0.8333, 0.1667, 0.1816], ["Ga", 0.0, 0.5, 0.2238], ["Ga", 0.1667, 0.8333, 0.2238], ["Ga", 0.0, 0.0, 0.2238], ["Ga", 0.1667, 0.3333, 0.2238], ["Ga", 0.3333, 0.6667, 0.2238], ["Ga", 0.3333, 0.1667, 0.2238], ["Ga", 0.5, 0.5, 0.2238], ["Ga", 0.6667, 0.8333, 0.2238], ["Ga", 0.5, 0.0, 0.2238], ["Ga", 0.6667, 0.3333, 0.2238], ["Ga", 0.8333, 0.6667, 0.2238], ["Ga", 0.8333, 0.1667, 0.2238], ["N", 0.1667, 0.6667, 0.2375], ["N", 0.3333, 1.0, 0.2375], ["N", 0.1667, 0.1667, 0.2375], ["N", 0.3333, 0.5, 0.2375], ["N", 0.5, 0.8333, 0.2375], ["N", 0.5, 0.3333, 0.2375], ["N", 0.6667, 0.6667, 0.2375], ["N", 0.8333, 1.0, 0.2375], ["N", 0.6667, 0.1667, 0.2375], ["N", 0.8333, 0.5, 0.2375], ["N", 0.0, 0.8333, 0.2375], ["N", 1.0, 0.3333, 0.2375], ["H", 0.3333, 1.0, 0.2595], ["H", 0.1667, 0.1667, 0.2595], ["H", 0.3333, 0.5, 0.2595], ["H", 0.5, 0.8333, 0.2595], ["H", 0.6667, 0.6667, 0.2595], ["H", 0.6667, 0.1667, 0.2595], ["H", 0.8333, 0.5, 0.2595], ["H", 0.0, 0.8333, 0.2595], ["H", 1.0, 0.3333, 0.2595], ["O", 0.8593, 0.1765, 0.6405], ["O", 0.0954, 0.4446, 0.8146], ["O", 0.9592, 0.3242, 0.6886], ["Hf", 0.4278, 0.5172, 0.7398], ["O", 0.8427, 0.622, 0.9396], ["O", 0.206, 0.4768, 0.9063], ["Si", 0.9799, 0.3298, 0.6548], ["Hf", 0.2721, 0.7923, 0.9329], ["O", 0.6712, 0.3051, 0.7251], ["Hf", 0.8042, 0.2059, 0.7174], ["O", 0.2549, 0.8123, 0.7083], ["O", 0.7894, 0.792, 0.9726], ["Hf", 0.123, 0.1036, 0.931], ["Hf", 0.8707, 0.7172, 0.7595], ["O", 0.33, 0.6618, 0.9554], ["O", 0.8114, 0.861, 0.7507], ["O", 0.5739, 0.3213, 0.7971], ["Hf", 0.7685, 0.7549, 0.9285], ["O", 0.2281, 0.2249, 0.7994], ["Hf", 0.6991, 0.468, 0.8218], ["O", 0.5011, 0.9749, 0.6417], ["O", 0.8485, 0.5329, 0.7483], ["O", 0.5054, 0.6093, 0.6974], ["Hf", 0.0318, 0.363, 0.9299], ["O", 0.3767, 0.6648, 0.8044], ["Hf", 0.798, 0.8076, 0.8352], ["O", 0.1872, 0.9925, 0.9121], ["O", 0.5689, 0.6893, 0.933], ["O", 0.7907, 0.795, 0.693], ["O", 0.8923, 0.9495, 0.9142], ["O", 0.6765, 0.1678, 0.6817], ["Si", 0.4704, 0.2849, 0.9461], ["O", 0.2344, 0.4674, 0.7598], ["Hf", 0.9924, 0.8554, 0.6726], ["O", 0.4442, 0.4712, 0.7817], ["O", 0.6155, 0.279, 0.961], ["O", 0.1951, 0.94, 0.8097], ["O", 0.5305, 0.8734, 0.6907], ["O", 0.8375, 0.6746, 0.6453], ["O", 0.0967, 0.5741, 0.7314], ["O", 0.663, 0.8197, 0.6438], ["O", 0.0253, 0.0639, 0.9664], ["O", 0.8141, 0.3909, 0.8386], ["O", 0.6755, 0.1534, 0.9147], ["O", 0.5318, 0.1445, 0.8622], ["Si", 0.9462, 0.567, 0.9301], ["Si", 0.1216, 0.4426, 0.7345], ["Hf", 0.4002, 0.2633, 0.7748], ["O", 0.6401, 0.4265, 0.867], ["O", 0.0357, 0.2083, 0.9069], ["O", 0.4595, 0.4993, 0.891], ["Si", 0.259, 0.9185, 0.7794], ["O", 0.7285, 0.9132, 0.8547], ["Hf", 0.6673, 0.8512, 0.7188], ["O", 0.2592, 0.1563, 0.8625], ["O", 0.166, 0.3697, 0.9598], ["O", 0.4921, 0.4377, 0.9585], ["O", 0.9703, 0.458, 0.6415], ["O", 0.325, 0.065, 0.763], ["O", 0.2927, 0.2958, 0.9196], ["O", 0.1179, 0.7939, 0.7609], ["Hf", 0.2784, 0.4619, 0.8048], ["Hf", 0.3811, 0.518, 0.9319], ["O", 0.2542, 0.1182, 0.6387], ["O", 0.4274, 0.3377, 0.7351], ["Si", 0.6626, 0.1558, 0.9483], ["O", 0.2072, 0.857, 0.9639], ["O", 0.3508, 0.3053, 0.6786], ["O", 0.681, 0.4887, 0.6939], ["O", 0.1631, 0.8294, 0.6496], ["Hf", 0.6838, 0.0009, 0.6615], ["O", 0.235, 0.4558, 0.7089], ["Si", 0.7085, 0.4702, 0.7286], ["O", 0.4899, 0.5227, 0.6423], ["Si", 0.1165, 0.7283, 0.7274], ["O", 0.1394, 0.3517, 0.6454], ["O", 0.8214, 0.2079, 0.9613], ["O", 0.7048, 0.0301, 0.744], ["O", 0.3214, 0.6624, 0.6502], ["O", 0.4977, 0.2496, 0.9137], ["O", 0.7366, 0.6844, 0.8865], ["Hf", 0.2363, 0.3255, 0.8772], ["O", 0.3912, 0.0897, 0.6815], ["O", 0.8861, 0.4233, 0.9108], ["O", 0.0893, 0.6778, 0.9148], ["O", 0.3769, 0.8707, 0.7794], ["O", 0.663, 0.5814, 0.7433], ["Hf", 0.8908, 0.0506, 0.8772], ["O", 0.9723, 0.9281, 0.8573], ["Hf", 0.5748, 0.2704, 0.6817], ["Si", 0.2739, 0.1357, 0.6728], ["O", 0.841, 0.178, 0.7981], ["O", 0.5411, 0.0107, 0.9618], ["O", 0.9633, 0.9616, 0.6434], ["O", 0.8022, 0.0344, 0.6967], ["O", 0.3304, 0.1639, 0.9619], ["Hf", 0.6657, 0.6383, 0.6671], ["O", 0.3809, 0.9194, 0.9025], ["O", 0.6221, 0.3307, 0.6427], ["O", 0.9779, 0.3014, 0.742], ["O", 0.6227, 0.6002, 0.8386], ["O", 0.0495, 0.1991, 0.8492], ["Hf", 0.9288, 0.296, 0.8302], ["O", 0.8338, 0.2016, 0.8693], ["O", 0.9227, 0.955, 0.8047], ["O", 0.4973, 0.7374, 0.7503], ["O", 0.1344, 0.0337, 0.6904], ["O", 0.9999, 0.5074, 0.9582], ["O", 0.8225, 0.6615, 0.8018], ["Hf", 0.3443, 0.8458, 0.6702], ["Si", 0.6018, 0.5499, 0.8729], ["Hf", 0.327, 0.4755, 0.6703], ["O", 0.9892, 0.7465, 0.7145], ["Hf", 0.1267, 0.0629, 0.8269], ["O", 0.6203, 0.8755, 0.7968], ["Si", 0.4639, 0.7874, 0.7824], ["Hf", 0.3688, 0.0815, 0.8886], ["O", 0.3216, 0.4373, 0.8445], ["Hf", 0.7967, 0.0046, 0.7795], ["Hf", 0.7041, 0.277, 0.88]]}, "structure_after_r2scan": {"lattice_angstrom": [[9.567, 5.524, 0.0], [-9.567, 5.524, 0.0], [0.0, 0.0, 46.428]], "sites_fractional": [["Ga", 0.9981, 0.4997, 0.6029], ["Ga", 0.1685, 0.8354, 0.6076], ["Ga", 0.9992, 0.9992, 0.6039], ["Ga", 0.166, 0.3333, 0.6031], ["Ga", 0.3328, 0.6659, 0.6076], ["Ga", 0.3297, 0.1657, 0.6035], ["Ga", 0.4988, 0.4979, 0.6035], ["Ga", 0.6659, 0.8269, 0.6031], ["Ga", 0.501, 0.9991, 0.6025], ["Ga", 0.6648, 0.3353, 0.6034], ["Ga", 0.8382, 0.6677, 0.6046], ["Ga", 0.8389, 0.1698, 0.6001], ["N", 0.1687, 0.6689, 0.5923], ["N", 0.3333, 0.999, 0.591], ["N", 0.1626, 0.1671, 0.5897], ["N", 0.3327, 0.5019, 0.5913], ["N", 0.498, 0.828, 0.5906], ["N", 0.4954, 0.3317, 0.5896], ["N", 0.6686, 0.6627, 0.5903], ["N", 0.8309, 0.997, 0.5897], ["N", 0.6683, 0.1683, 0.5903], ["N", 0.8326, 0.5006, 0.5899], ["N", 0.0044, 0.8333, 0.5907], ["N", 0.0037, 0.3362, 0.5883], ["Ga", 0.1679, 0.6681, 0.5496], ["Ga", 0.3323, 0.9992, 0.5488], ["Ga", 0.1658, 0.1668, 0.5482], ["Ga", 0.3332, 0.501, 0.5488], ["Ga", 0.4991, 0.8316, 0.5486], ["Ga", 0.499, 0.3331, 0.5481], ["Ga", 0.6674, 0.6659, 0.5484], ["Ga", 0.8332, 0.9989, 0.548], ["Ga", 0.6664, 0.1671, 0.5481], ["Ga", 0.8333, 0.5005, 0.5483], ["Ga", 0.0012, 0.833, 0.5489], ["Ga", 0.0013, 0.3344, 0.5472], ["N", 0.0, 0.5, 0.5346], ["N", 0.1667, 0.8333, 0.5346], ["N", 0.0, 0.0, 0.5346], ["N", 0.1667, 0.3333, 0.5346], ["N", 0.3333, 0.6667, 0.5346], ["N", 0.3333, 0.1667, 0.5346], ["N", 0.5, 0.5, 0.5346], ["N", 0.6667, 0.8333, 0.5346], ["N", 0.5, 0.0, 0.5346], ["N", 0.6667, 0.3333, 0.5346], ["N", 0.8333, 0.6667, 0.5346], ["N", 0.8333, 0.1667, 0.5346], ["Ga", 0.0, 0.5, 0.4924], ["Ga", 0.1667, 0.8333, 0.4924], ["Ga", 0.0, 0.0, 0.4924], ["Ga", 0.1667, 0.3333, 0.4924], ["Ga", 0.3333, 0.6667, 0.4924], ["Ga", 0.3333, 0.1667, 0.4924], ["Ga", 0.5, 0.5, 0.4924], ["Ga", 0.6667, 0.8333, 0.4924], ["Ga", 0.5, 0.0, 0.4924], ["Ga", 0.6667, 0.3333, 0.4924], ["Ga", 0.8333, 0.6667, 0.4924], ["Ga", 0.8333, 0.1667, 0.4924], ["N", 0.1667, 0.6667, 0.4787], ["N", 0.3333, 1.0, 0.4787], ["N", 0.1667, 0.1667, 0.4787], ["N", 0.3333, 0.5, 0.4787], ["N", 0.5, 0.8333, 0.4787], ["N", 0.5, 0.3333, 0.4787], ["N", 0.6667, 0.6667, 0.4787], ["N", 0.8333, 1.0, 0.4787], ["N", 0.6667, 0.1667, 0.4787], ["N", 0.8333, 0.5, 0.4787], ["N", 0.0, 0.8333, 0.4787], ["N", 1.0, 0.3333, 0.4787], ["Ga", 0.1667, 0.6667, 0.4365], ["Ga", 0.3333, 1.0, 0.4365], ["Ga", 0.1667, 0.1667, 0.4365], ["Ga", 0.3333, 0.5, 0.4365], ["Ga", 0.5, 0.8333, 0.4365], ["Ga", 0.5, 0.3333, 0.4365], ["Ga", 0.6667, 0.6667, 0.4365], ["Ga", 0.8333, 1.0, 0.4365], ["Ga", 0.6667, 0.1667, 0.4365], ["Ga", 0.8333, 0.5, 0.4365], ["Ga", 0.0, 0.8333, 0.4365], ["Ga", 1.0, 0.3333, 0.4365], ["N", 0.0, 0.5, 0.4227], ["N", 0.1667, 0.8333, 0.4227], ["N", 0.0, 0.0, 0.4227], ["N", 0.1667, 0.3333, 0.4227], ["N", 0.3333, 0.6667, 0.4227], ["N", 0.3333, 0.1667, 0.4227], ["N", 0.5, 0.5, 0.4227], ["N", 0.6667, 0.8333, 0.4227], ["N", 0.5, 0.0, 0.4227], ["N", 0.6667, 0.3333, 0.4227], ["N", 0.8333, 0.6667, 0.4227], ["N", 0.8333, 0.1667, 0.4227], ["Ga", 0.0, 0.5, 0.3806], ["Ga", 0.1667, 0.8333, 0.3806], ["Ga", 0.0, 0.0, 0.3806], ["Ga", 0.1667, 0.3333, 0.3806], ["Ga", 0.3333, 0.6667, 0.3806], ["Ga", 0.3333, 0.1667, 0.3806], ["Ga", 0.5, 0.5, 0.3806], ["Ga", 0.6667, 0.8333, 0.3806], ["Ga", 0.5, 0.0, 0.3806], ["Ga", 0.6667, 0.3333, 0.3806], ["Ga", 0.8333, 0.6667, 0.3806], ["Ga", 0.8333, 0.1667, 0.3806], ["N", 0.1667, 0.6667, 0.3668], ["N", 0.3333, 1.0, 0.3668], ["N", 0.1667, 0.1667, 0.3668], ["N", 0.3333, 0.5, 0.3668], ["N", 0.5, 0.8333, 0.3668], ["N", 0.5, 0.3333, 0.3668], ["N", 0.6667, 0.6667, 0.3668], ["N", 0.8333, 1.0, 0.3668], ["N", 0.6667, 0.1667, 0.3668], ["N", 0.8333, 0.5, 0.3668], ["N", 0.0, 0.8333, 0.3668], ["N", 1.0, 0.3333, 0.3668], ["H", 0.3333, 1.0, 0.3448], ["H", 0.1667, 0.1667, 0.3448], ["H", 0.3333, 0.5, 0.3448], ["H", 0.5, 0.8333, 0.3448], ["H", 0.6667, 0.6667, 0.3448], ["H", 0.6667, 0.1667, 0.3448], ["H", 0.8333, 0.5, 0.3448], ["H", 0.0, 0.8333, 0.3448], ["H", 1.0, 0.3333, 0.3448], ["Ga", 0.9965, 0.4954, 0.0009], ["Ga", 0.1676, 0.8318, 0.0005], ["Ga", 0.9975, 0.9929, 0.0002], ["Ga", 0.1612, 0.3278, 0.9999], ["Ga", 0.3344, 0.6602, 0.9982], ["Ga", 0.3308, 0.1608, 0.001], ["Ga", 0.5013, 0.4896, 0.0011], ["Ga", 0.6748, 0.821, 0.0024], ["Ga", 0.5003, 0.9948, 0.0001], ["Ga", 0.6632, 0.3238, 0.001], ["Ga", 0.832, 0.6721, 0.995], ["Ga", 0.8287, 0.1606, 0.0012], ["N", 0.1688, 0.6623, 0.0131], ["N", 0.336, 0.9979, 0.0144], ["N", 0.1641, 0.1631, 0.0138], ["N", 0.3329, 0.4936, 0.0122], ["N", 0.5032, 0.8262, 0.0121], ["N", 0.4976, 0.325, 0.0145], ["N", 0.6585, 0.6484, 0.0168], ["N", 0.8342, 0.9975, 0.0146], ["N", 0.6633, 0.1594, 0.0157], ["N", 0.8292, 0.4993, 0.0117], ["N", 0.9999, 0.8277, 0.0135], ["N", 0.9965, 0.3292, 0.0142], ["Ga", 0.1673, 0.6664, 0.0555], ["Ga", 0.3341, 0.0002, 0.0561], ["Ga", 0.166, 0.1662, 0.0557], ["Ga", 0.3338, 0.4995, 0.0552], ["Ga", 0.5005, 0.8324, 0.0552], ["Ga", 0.5, 0.3327, 0.0562], ["Ga", 0.6663, 0.6639, 0.057], ["Ga", 0.8341, 0.0004, 0.0562], ["Ga", 0.6661, 0.1658, 0.0567], ["Ga", 0.8321, 0.5013, 0.0547], ["Ga", 0.9991, 0.8317, 0.0554], ["Ga", 0.9995, 0.3327, 0.056], ["N", 0.0, 0.5, 0.0697], ["N", 0.1667, 0.8333, 0.0697], ["N", 0.0, 0.0, 0.0697], ["N", 0.1667, 0.3333, 0.0697], ["N", 0.3333, 0.6667, 0.0697], ["N", 0.3333, 0.1667, 0.0697], ["N", 0.5, 0.5, 0.0697], ["N", 0.6667, 0.8333, 0.0697], ["N", 0.5, 0.0, 0.0697], ["N", 0.6667, 0.3333, 0.0697], ["N", 0.8333, 0.6667, 0.0697], ["N", 0.8333, 0.1667, 0.0697], ["Ga", 0.0, 0.5, 0.1119], ["Ga", 0.1667, 0.8333, 0.1119], ["Ga", 0.0, 0.0, 0.1119], ["Ga", 0.1667, 0.3333, 0.1119], ["Ga", 0.3333, 0.6667, 0.1119], ["Ga", 0.3333, 0.1667, 0.1119], ["Ga", 0.5, 0.5, 0.1119], ["Ga", 0.6667, 0.8333, 0.1119], ["Ga", 0.5, 0.0, 0.1119], ["Ga", 0.6667, 0.3333, 0.1119], ["Ga", 0.8333, 0.6667, 0.1119], ["Ga", 0.8333, 0.1667, 0.1119], ["N", 0.1667, 0.6667, 0.1257], ["N", 0.3333, 1.0, 0.1257], ["N", 0.1667, 0.1667, 0.1257], ["N", 0.3333, 0.5, 0.1257], ["N", 0.5, 0.8333, 0.1257], ["N", 0.5, 0.3333, 0.1257], ["N", 0.6667, 0.6667, 0.1257], ["N", 0.8333, 1.0, 0.1257], ["N", 0.6667, 0.1667, 0.1257], ["N", 0.8333, 0.5, 0.1257], ["N", 0.0, 0.8333, 0.1257], ["N", 1.0, 0.3333, 0.1257], ["Ga", 0.1667, 0.6667, 0.1678], ["Ga", 0.3333, 1.0, 0.1678], ["Ga", 0.1667, 0.1667, 0.1678], ["Ga", 0.3333, 0.5, 0.1678], ["Ga", 0.5, 0.8333, 0.1678], ["Ga", 0.5, 0.3333, 0.1678], ["Ga", 0.6667, 0.6667, 0.1678], ["Ga", 0.8333, 1.0, 0.1678], ["Ga", 0.6667, 0.1667, 0.1678], ["Ga", 0.8333, 0.5, 0.1678], ["Ga", 0.0, 0.8333, 0.1678], ["Ga", 1.0, 0.3333, 0.1678], ["N", 0.0, 0.5, 0.1816], ["N", 0.1667, 0.8333, 0.1816], ["N", 0.0, 0.0, 0.1816], ["N", 0.1667, 0.3333, 0.1816], ["N", 0.3333, 0.6667, 0.1816], ["N", 0.3333, 0.1667, 0.1816], ["N", 0.5, 0.5, 0.1816], ["N", 0.6667, 0.8333, 0.1816], ["N", 0.5, 0.0, 0.1816], ["N", 0.6667, 0.3333, 0.1816], ["N", 0.8333, 0.6667, 0.1816], ["N", 0.8333, 0.1667, 0.1816], ["Ga", 0.0, 0.5, 0.2238], ["Ga", 0.1667, 0.8333, 0.2238], ["Ga", 0.0, 0.0, 0.2238], ["Ga", 0.1667, 0.3333, 0.2238], ["Ga", 0.3333, 0.6667, 0.2238], ["Ga", 0.3333, 0.1667, 0.2238], ["Ga", 0.5, 0.5, 0.2238], ["Ga", 0.6667, 0.8333, 0.2238], ["Ga", 0.5, 0.0, 0.2238], ["Ga", 0.6667, 0.3333, 0.2238], ["Ga", 0.8333, 0.6667, 0.2238], ["Ga", 0.8333, 0.1667, 0.2238], ["N", 0.1667, 0.6667, 0.2375], ["N", 0.3333, 1.0, 0.2375], ["N", 0.1667, 0.1667, 0.2375], ["N", 0.3333, 0.5, 0.2375], ["N", 0.5, 0.8333, 0.2375], ["N", 0.5, 0.3333, 0.2375], ["N", 0.6667, 0.6667, 0.2375], ["N", 0.8333, 1.0, 0.2375], ["N", 0.6667, 0.1667, 0.2375], ["N", 0.8333, 0.5, 0.2375], ["N", 0.0, 0.8333, 0.2375], ["N", 1.0, 0.3333, 0.2375], ["H", 0.3333, 1.0, 0.2595], ["H", 0.1667, 0.1667, 0.2595], ["H", 0.3333, 0.5, 0.2595], ["H", 0.5, 0.8333, 0.2595], ["H", 0.6667, 0.6667, 0.2595], ["H", 0.6667, 0.1667, 0.2595], ["H", 0.8333, 0.5, 0.2595], ["H", 0.0, 0.8333, 0.2595], ["H", 1.0, 0.3333, 0.2595], ["O", 0.8751, 0.1799, 0.64], ["O", 0.1606, 0.5032, 0.8164], ["O", 0.9888, 0.3388, 0.6879], ["Hf", 0.4648, 0.5699, 0.741], ["O", 0.9008, 0.6657, 0.952], ["O", 0.294, 0.5459, 0.9047], ["Si", 0.9937, 0.3349, 0.6538], ["Hf", 0.3133, 0.8185, 0.9359], ["O", 0.6993, 0.3112, 0.7219], ["Hf", 0.8279, 0.2227, 0.7144], ["O", 0.257, 0.7903, 0.7067], ["O", 0.7674, 0.7809, 0.9735], ["Hf", 0.1255, 0.1515, 0.9338], ["Hf", 0.8709, 0.7452, 0.7552], ["O", 0.3408, 0.6534, 0.9569], ["O", 0.8803, 0.9338, 0.7468], ["O", 0.6115, 0.369, 0.806], ["Hf", 0.8371, 0.8315, 0.933], ["O", 0.2837, 0.2797, 0.8006], ["Hf", 0.76, 0.5343, 0.8234], ["O", 0.5122, 0.9804, 0.6418], ["O", 0.7965, 0.5364, 0.7523], ["O", 0.5104, 0.6134, 0.6957], ["Hf", 0.1215, 0.4486, 0.929], ["O", 0.4598, 0.7227, 0.8074], ["Hf", 0.8228, 0.8782, 0.8264], ["O", 0.2093, 0.0819, 0.9083], ["O", 0.6335, 0.7764, 0.9289], ["O", 0.8153, 0.8064, 0.6912], ["O", 0.9257, 0.0187, 0.9127], ["O", 0.7016, 0.1793, 0.6786], ["Si", 0.4431, 0.3155, 0.9409], ["O", 0.2682, 0.4905, 0.7634], ["Hf", 0.0056, 0.8635, 0.6705], ["O", 0.4953, 0.5196, 0.781], ["O", 0.625, 0.2695, 0.9628], ["O", 0.2552, 0.994, 0.8094], ["O", 0.5484, 0.8839, 0.6909], ["O", 0.8444, 0.6777, 0.6447], ["O", 0.1016, 0.577, 0.7403], ["O", 0.6725, 0.8204, 0.6431], ["O", 0.0124, 0.9928, 0.9609], ["O", 0.8897, 0.4729, 0.8326], ["O", 0.6717, 0.1552, 0.9148], ["O", 0.5586, 0.1802, 0.8635], ["Si", 0.96, 0.5748, 0.9365], ["Si", 0.147, 0.4576, 0.7396], ["Hf", 0.4579, 0.3136, 0.7799], ["O", 0.7082, 0.4745, 0.8675], ["O", 0.0832, 0.2823, 0.9045], ["O", 0.5437, 0.5469, 0.8938], ["Si", 0.3385, 0.9749, 0.7816], ["O", 0.7621, 0.9701, 0.8538], ["Hf", 0.7071, 0.878, 0.7223], ["O", 0.3062, 0.2005, 0.8593], ["O", 0.1419, 0.3307, 0.96], ["O", 0.5205, 0.4721, 0.9585], ["O", 0.9746, 0.4586, 0.641], ["O", 0.3996, 0.1225, 0.7649], ["O", 0.3358, 0.3517, 0.922], ["O", 0.2263, 0.8372, 0.763], ["Hf", 0.3405, 0.5179, 0.8082], ["Hf", 0.4691, 0.5936, 0.9285], ["O", 0.2806, 0.1506, 0.6405], ["O", 0.5196, 0.3965, 0.7379], ["Si", 0.6539, 0.1463, 0.9488], ["O", 0.2133, 0.8613, 0.9627], ["O", 0.3435, 0.3099, 0.6846], ["O", 0.684, 0.4925, 0.694], ["O", 0.1766, 0.8377, 0.6485], ["Hf", 0.6954, 0.0005, 0.6616], ["O", 0.2537, 0.485, 0.712], ["Si", 0.6831, 0.4492, 0.7285], ["O", 0.493, 0.52, 0.6431], ["Si", 0.1547, 0.7436, 0.7343], ["O", 0.152, 0.3599, 0.6441], ["O", 0.7933, 0.1555, 0.9628], ["O", 0.7367, 0.0644, 0.7437], ["O", 0.3303, 0.6676, 0.6494], ["O", 0.5093, 0.2697, 0.9149], ["O", 0.8181, 0.7107, 0.8998], ["Hf", 0.2802, 0.3583, 0.8762], ["O", 0.4091, 0.1075, 0.6829], ["O", 0.876, 0.4532, 0.9132], ["O", 0.1215, 0.6492, 0.9226], ["O", 0.4714, 0.9498, 0.7874], ["O", 0.6816, 0.68, 0.7381], ["Hf", 0.9298, 0.1036, 0.8743], ["O", 0.9985, 0.979, 0.8519], ["Hf", 0.5968, 0.2765, 0.6796], ["Si", 0.2876, 0.1481, 0.6749], ["O", 0.889, 0.2326, 0.8001], ["O", 0.5117, 0.9936, 0.9591], ["O", 0.9828, 0.9718, 0.6422], ["O", 0.8244, 0.0487, 0.695], ["O", 0.3252, 0.1959, 0.962], ["Hf", 0.6736, 0.6459, 0.6674], ["O", 0.3563, 0.928, 0.9017], ["O", 0.6341, 0.3418, 0.6411], ["O", 0.007, 0.2996, 0.7436], ["O", 0.718, 0.6813, 0.8467], ["O", 0.1008, 0.2559, 0.8493], ["Hf", 0.983, 0.3619, 0.8306], ["O", 0.873, 0.2586, 0.8682], ["O", 0.9889, 0.0326, 0.7996], ["O", 0.5261, 0.7814, 0.7521], ["O", 0.147, 0.0324, 0.6903], ["O", 0.998, 0.4857, 0.9611], ["O", 0.8482, 0.7217, 0.7985], ["Hf", 0.3579, 0.8434, 0.6704], ["Si", 0.6947, 0.6075, 0.8789], ["Hf", 0.333, 0.4785, 0.6727], ["O", 0.0212, 0.7635, 0.7269], ["Hf", 0.1702, 0.1049, 0.8248], ["O", 0.7097, 0.9271, 0.7936], ["Si", 0.5393, 0.8494, 0.7855], ["Hf", 0.3902, 0.1107, 0.8874], ["O", 0.3847, 0.4873, 0.8472], ["Hf", 0.8887, 0.1004, 0.7731], ["Hf", 0.73, 0.302, 0.8842]]}, "definitions": "The barrier for holes is the channel's valence edge less the insulator's, and that for electrons is the insulator's conduction edge less the channel's. By our own rule, the glass's valence edge passes over one filled level for every 20 anions, which in oxides usually puts it 0.2 to 0.7 eV under the highest, and with nitrogen can put it further. Its conduction edge passes over up to as many empty levels that are spread over fewer than ten atoms.", "notes_on_the_results": {"known_limit": "Against 12 measured cases on GaN and SiC, ten of this method's conduction edges were within about 0.8 eV, as often high as low. MgO's was about 3 eV too low, and that of an oxide of Al and Ti 1.5 eV too high. So a change in the barrier for electrons between insulators was no better than predicting none. "}, "run_times": ["r²SCAN and HSE06 on the channel's crystal (4 atoms): 11 s on 16 vCPUs (Intel Xeon).", "melt, quench and vibrations of the glass with PET-MAD, 6 runs (102 atoms): 1,969 to 2,621 s each on 4 vCPUs (AMD EPYC).", "r²SCAN relaxation of the glass in the DFT code, 6 runs (102 atoms): 174 to 953 s each on 16 vCPUs (AMD EPYC, Intel Xeon).", "levels of the glass in the DFT code, once with HSE06 and twice with dielectric-dependent PBE0, 6 runs (102 atoms): 341 to 704 s each on 16 vCPUs (AMD EPYC, Intel Xeon).", "melt and quench of the insulator on the channel with PET-MAD, 10 runs (288 atoms): 689 to 1,713 s each on 16 vCPUs (AMD EPYC, Intel Xeon).", "r²SCAN relaxation of the stack in the DFT code, 10 runs (378 atoms): 384 to 1,219 s each on 16 vCPUs (AMD EPYC, Intel Xeon)."]}